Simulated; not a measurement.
{"formula": "Y4Pd2In5", "space_group": "P2/m", "property": "electric field gradients and quadrupole couplings", "method": {"name": "r²SCAN", "program": "our DFT code", "known_error": "In our tests on 74 crystals, 83 quadrupole couplings of various elements lay typically 10% from the measured ones, and within 25% four times in five, though small ones can be far off."}, "notes": ["The gradients are for atoms at rest. Vzz is the tensor's principal value of largest size. A coupling is the size of eQVzz/h, for the isotope's tabulated quadrupole moment Q (Stone, IAEA, INDC(NDS)-0833, 2021). A site's number counts its element's sites in the structure's order.", "Spin–orbit coupling is left out, which can move the gradients at and beside In. In our tests it moved some heavy elements' by next to nothing, and Bi's in Bi₂Se₃ by over half.", "The gradient at Pd is what is left of large parts that cancel. In our repeats of gradients over 0.3 × 10²¹ V/m² that passed our other checks, our DFT code's and VASP's sizes differed by over a quarter at 3 of 36 sites of Pd and 12 of 55 of Pt."], "caution": "Some of these results are doubtful; see the notes after them.", "values": {"sites": {"Y1": {"Vzz_1e21_V_per_m2": 2.23, "asymmetry": 0.08}, "Y2": {"Vzz_1e21_V_per_m2": 2.65, "asymmetry": 0.16}, "Pd": {"Vzz_1e21_V_per_m2": 13.7, "asymmetry": 0.1, "isotope": "105Pd", "quadrupole_coupling_size_MHz": 219, "highest_NQR_line_MHz": 65.7}, "In1": {"Vzz_1e21_V_per_m2": -15.0, "asymmetry": 0.07, "Vzz_axis": "at 60° to its shortest bond (to In)", "isotope": "115In", "quadrupole_coupling_size_MHz": 280, "highest_NQR_line_MHz": 46.6}, "In2": {"Vzz_1e21_V_per_m2": -12.1, "asymmetry": 0.09, "Vzz_axis": "at 17° to its shortest bond (to Pd)", "isotope": "115In", "quadrupole_coupling_size_MHz": 225, "highest_NQR_line_MHz": 37.5}, "In3": {"Vzz_1e21_V_per_m2": -9.87, "asymmetry": 0.24, "Vzz_axis": "at 24° to its shortest bond (to Pd)", "isotope": "115In", "quadrupole_coupling_size_MHz": 184, "highest_NQR_line_MHz": 30.6}}}, "structure": {"cell": {"a": 7.672, "b": 3.604, "c": 9.72, "beta": 94.47}, "sites": [["Y", "2m", 0.2686, 0, 0.5586], ["Y", "2m", 0.3249, 0, 0.139], ["Pd", "2n", 0.4292, 0.5, 0.3621], ["In", "1b", 0, 0.5, 0], ["In", "2n", 0.0489, 0.5, 0.3167], ["In", "2n", 0.3233, 0.5, 0.8465]], "relaxed_in": "r²SCAN", "starting_structure": "a calculated one from the Alexandria database"}, "ground_state": {"method": "r²SCAN", "program": "our DFT code", "energy_above_hull_meV_per_atom": 67, "magnetic_order": "none"}, "notes_on_the_results": {"notes": ["By Löwdin's projections, In1's p orbital along the axis of Vzz holds 0.87 electrons, and the two across it 0.65 each on average; In2's p orbital along the axis of Vzz holds 0.88 electrons, and the two across it 0.70 each on average; In3's p orbital along the axis of Vzz holds 0.86 electrons, and the two across it 0.71 each on average. These counts move charge from anions to cations, so they compare only between sites with like neighbours, and to about 0.03 electron. In our tests such counts followed large changes of a gradient, but not always those of about 10%.", "At Y1, Y2 and Pd, a coarser mesh of k-points may change the gradient by up to a quarter, or by 0.04 × 10²¹ V/m² where it is small."]}, "run_times": {"this_property": ["Our DFT code, r²SCAN single point with electric field gradients, 2 runs (11 atoms): 19 s (320 k-points) and 24 s (720 k-points) on 16 vCPUs (Intel Xeon).", "Our DFT code, r²SCAN single point (11 atoms, 320 k-points): 29 s on 16 vCPUs (Intel Xeon).", "Together these used 19 vCPU-minutes."]}}